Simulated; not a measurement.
{"molecule": "V(O)Me2", "what": "How dimethyloxovanadium ionises, takes up an electron and breaks into ions, in the gas", "formula": "C2H6OV", "ligands": {"Me": "methyl"}, "about": "Each species is calculated as one molecule in vacuum, in its lowest form found. Molecules are chosen to fill series, and some have never been made.", "series": ["The ions of M(O)Me2, in the gas", "The ions of V(O)X2, in the gas", "The ions of V(O)Meₙ, in the gas", "Ions by the loss of O from M(O)Me2, in the gas", "Ions by the loss of O from V(O)X2, in the gas", "Ions by the loss of O from V(O)Meₙ, in the gas", "Ions by the loss of Me from M(O)Me2, in the gas", "Ions by the loss of X from V(O)X2, in the gas", "Ions by the loss of Me from V(O)Meₙ, in the gas"], "method": {"program": "PySCF 2.15.1, with density fitting. Our own code converges most of its orbitals, by direct minimisation, moves the atoms, and does some of its sums in a faster order.", "structures": "Relaxed in ωB97X-D3(BJ) and def2-TZVP (def2-SVP on C and H past 12 atoms), with core potentials beyond Kr, and with diffuse s and p functions for an anion. Differences of its forces gave the harmonic vibrations. Hirshfeld's charges and spins rest on spherical, spin-restricted Hartree–Fock atoms in their ground configurations, with fractional fillings.", "search": "A neutral's shapes, conformers and spins were searched with the learned potential OrbMol-v2, and then with DFT. Each ion was relaxed in its likely spins, first in def2-SVP, from the neutral's structure, from forms that the potential proposed and, with up to 8 atoms, from stretched and bent ones. It's the lowest form that any start reached, even if its bonds changed. Other isomers weren't searched for, and may lie lower.", "energies": "Differences of single points on those structures, with all electrons and scalar relativity (X2C), in x2c-TZVPPall with diffuse s, p and d functions (on H, x2c-TZVPall with a diffuse s). Each electronic state is the lowest found in ωB97X-D3(BJ), and the other methods start from it. Open shells are unrestricted, and so is a singlet where that was found to lower it. The main method is ωB97M-V, whose VV10 term is added after convergence, and B2GP-PLYP is a double hybrid. Each species has the spin that is lowest in ωB97M-V, unless all three other functionals put another lower. PBE0, and r²SCAN more so, tend to spread a hole or an extra electron too widely, which makes such ions too stable. An anion counts only if it holds its electron, in ωB97M-V and at its own structure, since the energy of one that doesn't depends on the basis.", "CCSD(T)": "On BHandHLYP's determinant of the same state, in x2c-QZVPPall with diffuse s to f functions (on H, x2c-TZVPPall with diffuse s and p). The empty orbitals are cut to the natural ones with fillings over about 10⁻⁴, and MP2 adds the rest. The valence is correlated, with the outer core of groups 1 to 12 and the filled d shell of groups 13 and 14. It isn't extrapolated to a complete basis.", "shared_terms": "Every method's value includes the same spin–orbit shift, from two-component X2C with Boettger's screening, in a split-valence basis, with 30% exact and 70% non-collinear Slater exchange, whose spin part is scaled where a transition metal's spin would otherwise change. In tests that scaling itself lowered a state by up to 0.14 eV (2% of an ionisation energy), and which states had it isn't recorded. The shift can also miss much of a degenerate level's lowering, which matters most in small radicals of heavy metals. Adiabatic values and thresholds are for 0 K, with the same unscaled zero-point energies. Vertical ones have none. An affinity is positive where the anion lies below the neutral.", "neutrals_whose_search_was_refined_in_PBE0-D3(BJ)_in_dft": ["V(O)Me2", "CH3"]}, "checks_against_measurements": ["On 24 measured vertical ionisation energies of transition metals' compounds (d⁰ and d¹⁰ halides and oxides, metallocenes and two carbonyls), ωB97M-V is off by a mean of 0.22 eV (2.3%), which passes the limit of 5% that was set beforehand, as do its trends. It had no case like this one, so this counts as unchecked.", "On 23 measured adiabatic ionisation energies of transition metals' compounds (small oxides, carbonyls, Cp compounds and three monofluorides), ωB97M-V is off by a mean of 0.22 eV (2.9%), which passes the limit of 5% that was set beforehand, as do its trends. It had no case like this one, so this counts as unchecked.", "On 36 measured adiabatic electron affinities of transition metals' compounds (mostly oxides and carbonyls, with only two halides), ωB97M-V is off by a mean of 0.20 eV (9.8%), which passes the limit of 12% that was set beforehand, as do its trends. It had no case like this one, so this counts as unchecked.", "On 14 measured vertical detachment energies (two thirds of them of metal halides' closed-shell anions), ωB97M-V is off by a mean of 0.13 eV (2.7%), but that is too few to judge. It gave no value for 1 more. Its mean signed error is -2.0%, and its largest is 0.22 eV. Its differences between related molecules are 17% off, and 5 of the 5 that are clearly not zero have the right sign. The other methods' mean errors are PBE0-D3(BJ) 11.1% on 14, r²SCAN-D4 15.0% on 14, B2GP-PLYP-D3(BJ) 5.4% on 14, CCSD(T) 1.2% on 14.", "On 16 measured thresholds of dissociative ionisation (of halomethanes, three hydrides and three carbonyls), ωB97M-V is off by a mean of 0.25 eV (2.1%), which passes the limit of 3% that was set beforehand, as do its trends. It had no case like this one, so this counts as unchecked.", "Vertical affinities and the other thresholds have no check of their own."], "check_of_the_search": "120 of these molecules, of up to 25 atoms, were drawn at random and calculated again from other starts, with twice the search. Of 63 main-group ones, 59 kept their ionisation energies and adiabatic affinity within 0.05 eV (about 0.5% of an ionisation energy), and in 1 a value changed by over 0.2 eV or only one search found the ion. Of 57 with a transition metal, 54 kept their ionisation energies and adiabatic affinity within 0.05 eV (about 0.5% of an ionisation energy), and in none a value changed by over 0.2 eV or only one search found the ion.", "check_in_a_second_code": "Psi4 1.11 repeated ωB97M-V's single points for 56 small molecules drawn at random, from its own first guess and with no search for the electronic state. Of 99 adiabatic ionisation energies and affinities, 88 agree within 0.02 eV (about 0.2% of an ionisation energy, or 1% of an affinity), and 9 differ by over 0.1 eV. In 8 of those Psi4's total energies are the higher, as they would be if it stopped in a higher state. The median difference is 0.3 meV. ", "doubts": ["Some of these results are doubtful; see the notes after them."], "ionisation": {"vertical_ionisation_energy": {"eV": {"ωB97M-V": 8.55, "PBE0-D3(BJ)": 8.48, "r²SCAN-D4": 8.21, "B2GP-PLYP-D3(BJ)": 7.96, "CCSD(T)": 8.21}, "agreement": "They agree on its sign, and span 0.59 eV (7% of ωB97M-V's).", "of_which_eV": {"spin–orbit": 0.0}}, "adiabatic_ionisation_energy": {"eV": {"ωB97M-V": 8.16, "PBE0-D3(BJ)": 8.15, "r²SCAN-D4": 7.98, "B2GP-PLYP-D3(BJ)": 7.71, "CCSD(T)": 7.84}, "agreement": "They agree on its sign, and span 0.45 eV (6% of ωB97M-V's).", "of_which_eV": {"zero-point": 0.05, "spin–orbit": 0.0}}, "the_ion's_relaxation_from_the_neutral's_structure_in_ωB97M-V_eV": -0.44, "the_orbital_that_is_emptied_in_ωB97M-V": {"percent_on": {"V 3d": 80, "V 4s": 9, "C 2p": 5}, "rms_radius_Å": 1.1, "without_that_electron_it_is_a": "singlet"}}, "attachment": {"vertical_electron_affinity": {"eV": {"ωB97M-V": 0.91, "PBE0-D3(BJ)": 0.87, "r²SCAN-D4": 0.73, "B2GP-PLYP-D3(BJ)": 0.58, "CCSD(T)": 0.78}, "agreement": "They agree on its sign, and span 0.33 eV (36% of ωB97M-V's).", "of_which_eV": {"spin–orbit": 0.0}}, "adiabatic_electron_affinity": {"eV": {"ωB97M-V": 1.67, "PBE0-D3(BJ)": 1.57, "r²SCAN-D4": 1.32, "B2GP-PLYP-D3(BJ)": 1.33, "CCSD(T)": 1.49}, "agreement": "They agree on its sign, and span 0.35 eV (21% of ωB97M-V's).", "of_which_eV": {"zero-point": 0.07, "spin–orbit": 0.0}}, "anion's_vertical_detachment_energy": {"eV": {"ωB97M-V": 2.01, "PBE0-D3(BJ)": 1.95, "r²SCAN-D4": 1.78, "B2GP-PLYP-D3(BJ)": 1.68, "CCSD(T)": 1.85}, "agreement": "They agree on its sign, and span 0.33 eV (16% of ωB97M-V's).", "of_which_eV": {"spin–orbit": 0.0}}, "the_ion's_relaxation_from_the_neutral's_structure_in_ωB97M-V_eV": -0.69, "the_extra_electron's_orbital_in_the_relaxed_anion_in_ωB97M-V": {"percent_on": {"V 3d": 79, "V 4s": 15}, "rms_radius_Å": 1.3, "without_that_electron_it_is_a": "doublet"}}, "breaking": {"a_threshold_is": "The least energy that an electron has to bring, for two parts at rest in their lowest forms. An ion can appear later than that, since no barrier or rate of breaking is calculated, and attachment happens only at the molecule's resonances, which aren't calculated either. A negative threshold means that the step gives out energy. To break a bond into neutrals or an ion pair, an electron usually has to excite the molecule first, which can take several eV more than the energy given. Only the breaks that are listed were calculated, and another, such as one within a ligand or the loss of H2 or HX, may need less.", "breaks": [{"parts": [{"species": "VMe2", "name": "dimethylvanadium", "spins": {"VMe2": "quartet", "VMe2⁺": "quintet", "VMe2⁻": "quintet"}, "in_ωB97M-V_eV": {"adiabatic ionisation energy, to VMe2⁺ (rearranged)": 6.46, "adiabatic electron affinity": 0.57}, "notes": ["VMe2⁺ has 2 new V–H contacts at a bonding distance (2.04 Å) and 1 new C–C contact at a bonding distance (1.53 Å).", "In the search's def2-SVP, the lowest form with the neutral's bonds is a triplet 1.0 eV higher, which may not be a minimum."]}, {"species": "O", "name": "oxygen atom", "spins": {"O": "triplet", "O⁺": "quartet", "O⁻": "doublet"}, "in_ωB97M-V_eV": {"adiabatic ionisation energy": 13.79, "adiabatic electron affinity": 1.47}}], "thresholds": [{"bond dissociation energy at 0 K": "V(O)Me2 → VMe2 + O", "eV": {"ωB97M-V": 6.22, "PBE0-D3(BJ)": 6.23, "r²SCAN-D4": 6.87, "B2GP-PLYP-D3(BJ)": 6.84, "CCSD(T)": 6.87}, "agreement": "They agree on its sign, and span 0.65 eV (10% of ωB97M-V's).", "of_which_eV": {"zero-point": -0.13, "spin–orbit": 0.0}}, {"dissociative ionisation": "e⁻ + V(O)Me2 → VMe2⁺ (rearranged) + O + 2 e⁻", "eV": {"ωB97M-V": 12.68, "PBE0-D3(BJ)": 12.65, "r²SCAN-D4": 13.56, "B2GP-PLYP-D3(BJ)": 13.25, "CCSD(T)": 13.51}, "agreement": "They agree on its sign, and span 0.91 eV (7% of ωB97M-V's).", "of_which_eV": {"zero-point": 0.1, "spin–orbit": 0.0}, "dissociation_energy_of_V(O)Me2⁺_into_these_in_ωB97M-V_eV": 4.52}, {"dissociative ionisation": "e⁻ + V(O)Me2 → VMe2 + O⁺ + 2 e⁻", "eV": {"ωB97M-V": 20.01, "PBE0-D3(BJ)": 20.06, "r²SCAN-D4": 20.56, "B2GP-PLYP-D3(BJ)": 20.48, "CCSD(T)": 20.37}, "agreement": "They agree on its sign, and span 0.55 eV (3% of ωB97M-V's).", "of_which_eV": {"zero-point": -0.13, "spin–orbit": 0.0}, "dissociation_energy_of_V(O)Me2⁺_into_these_in_ωB97M-V_eV": 11.85}, {"dissociative attachment": "e⁻ + V(O)Me2 → VMe2⁻ + O", "eV": {"ωB97M-V": 5.65, "PBE0-D3(BJ)": 5.57, "r²SCAN-D4": 6.18, "B2GP-PLYP-D3(BJ)": 6.34, "CCSD(T)": 6.24}, "agreement": "They agree on its sign, and span 0.77 eV (14% of ωB97M-V's).", "of_which_eV": {"zero-point": -0.18, "spin–orbit": 0.0}, "dissociation_energy_of_V(O)Me2⁻_into_these_in_ωB97M-V_eV": 7.32}, {"dissociative attachment": "e⁻ + V(O)Me2 → VMe2 + O⁻", "eV": {"ωB97M-V": 4.75, "PBE0-D3(BJ)": 4.86, "r²SCAN-D4": 5.38, "B2GP-PLYP-D3(BJ)": 5.46, "CCSD(T)": 5.48}, "agreement": "They agree on its sign, and span 0.73 eV (15% of ωB97M-V's).", "of_which_eV": {"zero-point": -0.13, "spin–orbit": 0.0}, "dissociation_energy_of_V(O)Me2⁻_into_these_in_ωB97M-V_eV": 6.42}, {"ion pair": "e⁻ + V(O)Me2 → VMe2⁺ (rearranged) + O⁻ + e⁻", "eV": {"ωB97M-V": 11.21, "PBE0-D3(BJ)": 11.29, "r²SCAN-D4": 12.07, "B2GP-PLYP-D3(BJ)": 11.88, "CCSD(T)": 12.11}, "agreement": "They agree on its sign, and span 0.90 eV (8% of ωB97M-V's).", "of_which_eV": {"zero-point": 0.1, "spin–orbit": 0.0}}]}, {"parts": [{"species": "V(O)Me", "name": "methyloxovanadium", "spins": {"V(O)Me": "triplet", "V(O)Me⁺": "doublet", "V(O)Me⁻": "quartet"}, "in_ωB97M-V_eV": {"adiabatic ionisation energy": 7.8, "adiabatic electron affinity": 1.17}}, {"species": "CH3", "name": "methyl radical", "spins": {"CH3": "doublet", "CH3⁺": "singlet", "CH3⁻": "singlet"}, "in_ωB97M-V_eV": {"adiabatic ionisation energy": 9.74, "adiabatic electron affinity": 0.05}}], "thresholds": [{"bond dissociation energy at 0 K": "V(O)Me2 → V(O)Me + CH3", "eV": {"ωB97M-V": 2.45, "PBE0-D3(BJ)": 2.43, "r²SCAN-D4": 2.57, "B2GP-PLYP-D3(BJ)": 2.63, "CCSD(T)": 2.68}, "agreement": "They agree on its sign, and span 0.25 eV (10% of ωB97M-V's).", "of_which_eV": {"zero-point": -0.16, "spin–orbit": 0.0}}, {"dissociative ionisation": "e⁻ + V(O)Me2 → V(O)Me⁺ + CH3 + 2 e⁻", "eV": {"ωB97M-V": 10.24, "PBE0-D3(BJ)": 10.22, "r²SCAN-D4": 10.23, "B2GP-PLYP-D3(BJ)": 10.12, "CCSD(T)": 10.32}, "agreement": "They agree on its sign, and span 0.20 eV (2% of ωB97M-V's).", "of_which_eV": {"zero-point": -0.14, "spin–orbit": 0.0}, "dissociation_energy_of_V(O)Me2⁺_into_these_in_ωB97M-V_eV": 2.08}, {"dissociative ionisation": "e⁻ + V(O)Me2 → V(O)Me + CH3⁺ + 2 e⁻", "eV": {"ωB97M-V": 12.18, "PBE0-D3(BJ)": 12.42, "r²SCAN-D4": 12.73, "B2GP-PLYP-D3(BJ)": 12.41, "CCSD(T)": 12.49}, "agreement": "They agree on its sign, and span 0.55 eV (5% of ωB97M-V's).", "of_which_eV": {"zero-point": -0.11, "spin–orbit": 0.0}, "dissociation_energy_of_V(O)Me2⁺_into_these_in_ωB97M-V_eV": 4.02}, {"dissociative attachment": "e⁻ + V(O)Me2 → V(O)Me⁻ + CH3", "eV": {"ωB97M-V": 1.27, "PBE0-D3(BJ)": 1.18, "r²SCAN-D4": 1.35, "B2GP-PLYP-D3(BJ)": 1.5, "CCSD(T)": 1.46}, "agreement": "They agree on its sign, and span 0.32 eV (25% of ωB97M-V's).", "of_which_eV": {"zero-point": -0.19, "spin–orbit": 0.0}, "dissociation_energy_of_V(O)Me2⁻_into_these_in_ωB97M-V_eV": 2.94}, {"dissociative attachment": "e⁻ + V(O)Me2 → V(O)Me + CH3⁻", "eV": {"ωB97M-V": 2.39, "PBE0-D3(BJ)": 2.51, "r²SCAN-D4": 2.71, "B2GP-PLYP-D3(BJ)": 2.68, "CCSD(T)": 2.63}, "agreement": "They agree on its sign, and span 0.32 eV (13% of ωB97M-V's).", "of_which_eV": {"zero-point": -0.19, "spin–orbit": 0.0}, "dissociation_energy_of_V(O)Me2⁻_into_these_in_ωB97M-V_eV": 4.06}, {"ion pair": "e⁻ + V(O)Me2 → V(O)Me⁺ + CH3⁻ + e⁻", "eV": {"ωB97M-V": 10.19, "PBE0-D3(BJ)": 10.29, "r²SCAN-D4": 10.36, "B2GP-PLYP-D3(BJ)": 10.17, "CCSD(T)": 10.26}, "agreement": "They agree on its sign, and span 0.19 eV (2% of ωB97M-V's).", "of_which_eV": {"zero-point": -0.17, "spin–orbit": 0.0}}]}], "notes": ["In ωB97M-V the lowest dissociative ionisation here is e⁻ + V(O)Me2 → V(O)Me⁺ + CH3 + 2 e⁻, at 10.24 eV. It's the lowest in the other methods too.", "In ωB97M-V the lowest dissociative attachment here is e⁻ + V(O)Me2 → V(O)Me⁻ + CH3, at 1.27 eV. It's the lowest in the other methods too."]}, "structures": [{"species": "V(O)Me2", "spin": "doublet", "⟨S²⟩_in_ωB97M-V": 0.76, "in_ωB97X-D3(BJ)": {"parts": [{"part": "V", "count": 1, "Hirshfeld_charge_e": 0.6, "Hirshfeld_spin": 1.06}, {"part": "O", "count": 1, "distances_Å": {"V–O": 1.558}, "Hirshfeld_charge_e": -0.33, "Hirshfeld_spin": -0.06}, {"part": "Me", "count": 2, "distances_Å": {"V–C": 2.03}, "Hirshfeld_charge_e": -0.14, "Hirshfeld_spin": 0.0}], "angles_degrees": {"C–V–C": [112], "C–V–O": [111]}, "zero_point_energy_eV": 1.969, "atoms_Å": "V 0.000 0.000 0.000; O 0.887 -1.028 -0.763; C -1.855 -0.747 0.353; H -1.880 -1.835 0.414; H -2.282 -0.321 1.267; H -2.482 -0.440 -0.499; C 0.908 0.640 1.700; H 1.469 1.550 1.430; H 0.169 0.904 2.463; H 1.615 -0.080 2.112"}}, {"species": "V(O)Me2⁺", "spin": "singlet", "spins_relaxed": ["singlet", "triplet"], "starts_relaxed": {"by the learned potential": 22, "by DFT": 3}, "in_ωB97X-D3(BJ)": {"parts": [{"part": "V", "count": 1, "Hirshfeld_charge_e": 0.85}, {"part": "O", "count": 1, "distances_Å": {"V–O": 1.523}, "Hirshfeld_charge_e": -0.17}, {"part": "Me", "count": 2, "distances_Å": {"V–C": 1.935}, "Hirshfeld_charge_e": 0.16}], "angles_degrees": {"C–V–C": [89], "C–V–O": [103]}, "zero_point_energy_eV": 2.016, "atoms_Å": "V 0.000 0.000 0.000; O 0.868 -1.058 -0.670; C -1.474 -1.043 0.696; H -1.370 -2.106 0.888; H -2.084 -0.527 1.438; H -1.910 -0.902 -0.335; C 0.748 0.094 1.781; H 1.467 0.826 1.310; H 0.119 0.600 2.512; H 1.317 -0.731 2.198"}}, {"species": "V(O)Me2⁻", "spin": "triplet", "⟨S²⟩_in_ωB97M-V": 2.02, "spins_relaxed": ["singlet", "triplet"], "electronic_energies_of_other_low_spins_over_this_one_eV": {"singlet": {"ωB97M-V": 0.33, "PBE0-D3(BJ)": 0.33, "r²SCAN-D4": 0.21, "B2GP-PLYP-D3(BJ)": 0.35, "note": "This is a mixture of spins (⟨S²⟩ is 0.92 in ωB97M-V), so the pure singlet's gap may differ much. It's probably about twice as large."}}, "starts_relaxed": {"by the learned potential": 36, "by DFT": 4}, "in_ωB97X-D3(BJ)": {"parts": [{"part": "V", "count": 1, "Hirshfeld_charge_e": 0.25, "Hirshfeld_spin": 2.01}, {"part": "O", "count": 1, "distances_Å": {"V–O": 1.62}, "Hirshfeld_charge_e": -0.52, "Hirshfeld_spin": -0.08}, {"part": "Me", "count": 2, "distances_Å": {"V–C": 2.158}, "Hirshfeld_charge_e": -0.37, "Hirshfeld_spin": 0.03}], "angles_degrees": {"C–V–C": [117], "C–V–O": [121]}, "zero_point_energy_eV": 1.901, "atoms_Å": "V 0.000 0.000 0.000; O 0.682 0.058 -1.468; C -1.988 -0.789 0.289; H -1.985 -1.671 0.950; H -2.655 -0.048 0.757; H -2.453 -1.095 -0.657; C 1.042 0.708 1.753; H 2.028 1.121 1.507; H 0.476 1.499 2.270; H 1.199 -0.097 2.487"}}], "notes_on_the_results": {"doubts": ["ωB97M-V is 0.91 eV from CCSD(T) for e⁻ + V(O)Me2 → VMe2⁺ (rearranged) + O⁻ + e⁻ (and over 0.35 eV for 5 more thresholds), so the main value is unsure.", "CCSD(T) is unsure, since its triples move it by 1.41 eV for e⁻ + V(O)Me2 → VMe2⁺ (rearranged) + O + 2 e⁻ (and over 0.6 eV for 5 more thresholds)."]}, "run_times": ["ωB97X-D3(BJ) relaxations of a neutral species, with its vibrations, and its single points in four functionals and with spin–orbit coupling, and its ions at that structure, its Hartree–Fock orbitals and its dipole in small fields, in PySCF, 5 runs (1 to 10 atoms): 35 to 796 s each on 4 vCPUs (AMD EPYC).", "CCSD(T) in a quadruple-zeta basis, in PySCF, 6 runs (10 atoms): 94 to 1,175 s each on 16 vCPUs (AMD EPYC, Intel Xeon).", "search over the ions' shapes, conformers and spins, with the learned potential OrbMol-v2, 4 runs (4 to 10 atoms): 24 to 55 s each on 4 vCPUs (AMD EPYC).", "ωB97X-D3(BJ) relaxations of a cation, with its vibrations, and its single points in four functionals and with spin–orbit coupling, in PySCF, 5 runs (1 to 10 atoms): 7 to 586 s each on 4 vCPUs (AMD EPYC).", "ωB97X-D3(BJ) relaxations of an anion, with its vibrations, and its single points in four functionals and with spin–orbit coupling, in PySCF, 5 runs (1 to 10 atoms): 10 to 1,714 s each on 4 vCPUs (AMD EPYC).", "search over shapes, conformers and spins, with the learned potential OrbMol-v2, 2 runs (6 to 9 atoms): 15 to 23 s each on 4 vCPUs (AMD EPYC).", "CCSD(T) in a quadruple-zeta basis, in PySCF, 9 runs (6 to 9 atoms): 203 to 645 s each on 8 vCPUs (AMD EPYC, Intel Xeon).", "CCSD(T) in a quadruple-zeta basis, in PySCF, 6 runs (1 to 4 atoms): 5 to 14 s each on 4 vCPUs (AMD EPYC)."]}